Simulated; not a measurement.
{"formula": "Y3ZnIn2", "space_group": "P-3m1", "property": "Bader charges", "method": {"name": "r²SCAN, with Bader's analysis of the density", "program": "our DFT code", "known_error": "In our tests on over 100 crystals, our DFT code's and VASP's mean charges of an element differed by 0.01 e in the median, and by about 0.3 e at most, in perchlorates, where our DFT code's match a calculation with all the electrons."}, "notes": ["Sites are numbered by element in the order of the structure's list, and are given only where an element's atoms differ by 0.05 e or more.", "A Bader charge is not an oxidation state: in a salt it's usually smaller, and in an alloy it also counts how the atoms share the space.", "Our own script averages the atoms' charges, and gives any maximum of the density on a bond between two like atoms of a non-metal or metalloid to those atoms.", "Electrons between the atoms, as in an electride, count as an atom's unless the density has a maximum there."], "values": {"mean_charges_e": {"Y": 1.43, "Zn": -1.17, "In": -1.57}, "charges_of_unlike_sites_e": {"In1": -1.75, "In2": -1.41, "In3": -1.56}, "mean_basin_volumes_Å3": {"Y": 18.3, "Zn": 27.4, "In": 34.8}}, "structure": {"cell": {"a": 5.227, "c": 12.823}, "sites": [["Y", "2c", 0, 0, 0.2445], ["Y", "2d", "1/3", "2/3", 0.0822], ["Y", "2d", "1/3", "2/3", 0.5885], ["Zn", "2d", "1/3", "2/3", 0.8346], ["In", "1a", 0, 0, 0], ["In", "1b", 0, 0, 0.5], ["In", "2d", "1/3", "2/3", 0.3295]], "relaxed_in": "r²SCAN", "starting_structure": "a calculated one from the Alexandria database"}, "ground_state": {"method": "r²SCAN", "program": "our DFT code", "energy_above_hull_meV_per_atom": 39, "magnetic_order": "none"}, "run_times": {"this_property": ["Our DFT code, r²SCAN single point with Bader charges (12 atoms, 400 k-points): 10 s on 16 vCPUs (AMD EPYC)."]}}